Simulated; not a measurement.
{"formula": "Mg3MnTe4", "space_group": "P-4m2", "property": "magnetic ground state among collinear orders", "method": {"name": "r²SCAN+rVV10", "program": "dft", "known_error": "On insulators without a U in our tests, it told rightly whether a magnet has a net moment or is an antiferromagnet in 124 of 135, missed measured ordered moments by 0.4 μB on average, and gave an order to 9 of 22 that really have none. Its competing phases and elements may have used one too. Put on one zero, their energies agreed within 0.13 meV per atom in nine of ten, but about one magnetic run in fifty ended in another state."}, "notes": ["The moments are spins alone, and a site's is that within a sphere whose radius is about 0.4 of its atom's shortest bond.", "The values with spin–orbit coupling rest on a further run, with no atom moved and the spins started along c. All the others leave it out.", "Without a U, the gap in r²SCAN+rVV10 of a compound with moments on an open d shell can be several times too narrow.", "With spin–orbit coupling a gap in r²SCAN+rVV10 is usually too narrow, so it needn't be nearer the real one than the gap without."], "caution": "Some of these results are doubtful; see the notes after them.", "structure": {"cell": {"a": 4.525, "c": 12.804}, "sites": [["Mg", "1a", 0, 0, 0], ["Mg", "2f", 0.5, 0.5, 0.2535], ["Mn", "1d", 0, 0, 0.5], ["Te", "2g", 0, 0.5, 0.1268], ["Te", "2g", 0, 0.5, 0.6194]], "relaxed_in": "r²SCAN+rVV10", "starting_structure": "a calculated one from the Materials Project"}, "values": {"magnetic_order": "antiferromagnetic", "kind_of_order_is_decided_in_this_method": true, "net_moment_μB_per_formula_unit": 0.0, "site_moments_μB": {"Mn": [4.37, -4.37]}, "with_spin_orbit": {"sizes_of_spin_moments_μB": {"Mn": 4.37}}, "without_it_on_the_same_k_points": {"sizes_of_spin_moments_μB": {"Mn": 4.37}}, "list_of_orders": [{"order": "the ground state's order (spins opposed in all of the Mn–Mn pairs at 4.54 Å and all at 12.80 Å)", "energy_meV_per_magnetic_atom": -52}, {"order": "spins opposed in all of the Mn–Mn pairs at 4.54 Å and none at 12.80 Å", "energy_meV_per_magnetic_atom": -52}, {"order": "spins opposed in half of the Mn–Mn pairs at 4.54 Å and none at 12.80 Å", "energy_meV_per_magnetic_atom": -27}, {"order": "spins opposed in half of the Mn–Mn pairs at 4.54 Å and all at 12.80 Å", "energy_meV_per_magnetic_atom": -26}, {"order": "parallel spins", "energy_meV_per_magnetic_atom": 0}]}, "ground_state": {"method": "r²SCAN+rVV10", "program": "dft", "energy_above_hull_meV_per_atom": 10}, "notes_on_the_results": {"notes": ["By their coarse meshes of k-points, the list's energies can be several meV off.", "Spins are opposed in all of the Mn–Mn pairs at 4.52 Å and in none at 6.40 Å. The spins form alternating (111) layers, 3.1 Å apart.", "This is the lowest state found from six collinear starts. The list's distances and energies, per Mn, are from rougher runs with fewer k-points, on the structure relaxed from parallel spins. With the two compared states relaxed and with the full k-points, this state lies 53 meV per Mn below parallel spins. The list leaves out further states, from −0.1 up."]}}